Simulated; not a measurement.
{"formula": "Sr2Ge2Se5", "space_group": "P2_1/c", "property": "point defect", "of": {"defect": "Se vacancy", "site": ["Se", "4e", 0.0996, 0.0887, 0.9406]}, "method": {"name": "HSE06 supercell at one k-point, with the atoms held where r²SCAN+rVV10 left them after a search in PBEsol, and corrected for its size", "program": "VASP 6.6.1, with our DFT code for the band gap and the permittivities, and pydefect 0.10.1 for the correction", "known_error": "Seven anion vacancies' levels were 0.5 eV from measured ones on average."}, "notes": ["The remaining notes are on the crystal's structure and ground state.", "The gap in r²SCAN+rVV10 is typically 20 to 30% too narrow, by our tests."], "caution": "Some of these results are doubtful; see the notes after them.", "values": {"host_band_gap_eV": 2.15, "stable_charges": [2, 1, 0, -2], "further_charges_may_be_stable": true, "transition_levels": [{"charges": "+2/+1", "above_valence_band_eV": 0.38, "below_conduction_band_eV": 1.76}, {"charges": "+1/0", "above_valence_band_eV": 0.53, "below_conduction_band_eV": 1.61}, {"charges": "0/-2", "above_valence_band_eV": 1.92, "below_conduction_band_eV": 0.23}]}, "structure": {"cell": {"a": 8.451, "b": 12.29, "c": 12.094, "beta": 130.58}, "sites": [["Sr", "4e", 0.0142, 0.1625, 0.4685], ["Sr", "4e", 0.4597, 0.6971, 0.5211], ["Ge", "4e", 0.1589, 0.0507, 0.1638], ["Ge", "4e", 0.4861, 0.0195, 0.6879], ["Se", "4e", 0.0656, 0.2056, 0.2214], ["Se", "4e", 0.0996, 0.0887, 0.9406], ["Se", "4e", 0.253, 0.5575, 0.9575], ["Se", "4e", 0.3224, 0.5079, 0.286], ["Se", "4e", 0.4776, 0.7125, 0.7928]], "relaxed_in": "r²SCAN+rVV10", "starting_structure": "a calculated one from the Materials Project"}, "ground_state": {"method": "r²SCAN+rVV10", "program": "our DFT code", "energy_above_hull_meV_per_atom": 0, "magnetic_order": "none"}, "notes_on_the_results": {"notes": ["Charges from +2 to −2 were calculated, in a supercell of 72 atoms whose images lie 12.1 Å apart. There, at one mean-value k-point, away from Γ, VASP relaxed 17 defect structures with PBEsol, and then, with r²SCAN+rVV10, the best at each charge that the defect held. A relaxation stops, often at its first step in the second functional, once it is predicted to gain under 4 meV more in the first or 8 meV in the second, and that gain is counted. One that runs out of steps may have up to 50 meV left. The size correction (after Kumagai and Oba) uses a static permittivity of 11.5 to 15.6 by axis. Of three sites it is on the one that is lowest at a charge of 0, by 0.33 and 0.36 eV in PBEsol. Its other charges were started only there, and on another site its levels may differ. Of the five sites that Se has, only three were calculated.", "VASP then ran HSE06 on five of the defect's structures and on the perfect cell, with the atoms held. Those are the states that were stable in r²SCAN or might become so, and the hybrid hasn't tested any other charge. The valence-band top is the perfect cell's highest level, moved by r²SCAN's step from its k-point to the true top, and the gap of 2.1 eV is HSE06's by our DFT code.", "As the Fermi level rises through the gap, the defect's charge seems to go from +2 to +1, then 0, then −2. (+2/+1) lies 0.38 eV above the valence-band top and 1.76 eV below the conduction-band bottom. (+1/0) lies 0.53 eV above the valence-band top and 1.61 eV below the conduction-band bottom. (0/−2) lies 1.92 eV above the valence-band top and 0.23 eV below the conduction-band bottom. It takes more than one electron at once (negative U), and there the charge −1 lies 0.24 eV higher.", "Counting from the valence-band top, the study from r²SCAN+rVV10's energies, in the same gap, has (+2/+1) at 0.31 eV; (+1/0) at 0.50 eV; (0/−2) at 1.83 eV.", "At a charge of 0, its 2 nearest Ge (at first 2.39 to 2.45 Å away) move by up to 0.8 Å outwards and 0.6 Å inwards, and one Ge and one Se have formed a bond of 2.51 Å. At a charge of +1, with one unpaired electron and 42% of the atoms' spin on one Ge, its 2 nearest Ge (at first 2.39 to 2.45 Å away) move by up to 0.8 Å outwards and 0.2 Å inwards, and one Ge and one Se have formed a bond of 2.49 Å. At a charge of −2, its 2 nearest Ge (at first 2.39 to 2.45 Å away) move about 0.5 Å inwards. At a charge of +2, its 2 nearest Ge (at first 2.39 to 2.45 Å away) move by 0.4 to 0.8 Å outwards, and one Ge and one Se have formed a bond of 2.48 Å.", "That near the conduction-band bottom, and at so high a charge, (0/−2) may not lie in the gap at all, given the error of the correction for the cell's size.", "The study in r²SCAN has these doubts, which the hybrid hasn't tested. A separate search, for the crystal's doping limits, found this defect lower, with a formation energy at the valence-band top of −1.00 eV at a charge of +2, though perhaps on another site. So a stable charge or a level may be missing or wrong here.", "The charge +1 is stable by only 0.08 eV, which is within this method's error, so it may not be stable at all."]}, "run_times": {"this_property": ["Our DFT code, r²SCAN single point (36 atoms, 12 k-points): 48 s on 4 vCPUs (AMD EPYC).", "Our DFT code, r²SCAN single point (36 atoms, 54 k-points): 38 s on 16 vCPUs (AMD EPYC).", "Our DFT code, r²SCAN single point with band energies, 3 runs (36 atoms, 12 k-points): from 33 s (bands at 29 k-points) to 57 s (bands at 54 k-points) on 16 vCPUs (AMD EPYC), summing to 2.0 min.", "Our DFT code, HSE06 single point with band energies (36 atoms, 8 k-points, bands at 2 k-points): 6.0 min on 32 vCPUs (AMD EPYC).", "Our DFT code, r²SCAN single point with band energies (36 atoms, 24 k-points, bands at 4 k-points): 19 s on 16 vCPUs (AMD EPYC).", "Our DFT code, r²SCAN DFPT Γ-point phonons, permittivity and Born charges with their ground state (36 atoms, 24 k-points, further k-points of its own for the field's response): 7.3 min on 16 vCPUs (AMD EPYC).", "pydefect, finite-size charge corrections, 20 runs: 2 to 3 s each on 4 vCPUs (AMD EPYC), summing to 47 s.", "Its runs, timed or not, include those on the perfect crystal, and the semilocal search for the defect's structures."]}}